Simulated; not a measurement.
{"formula": "AuSbSe", "space_group": "Pc", "property": "Bader charges", "method": {"name": "r²SCAN+rVV10, with Bader's analysis of the density", "program": "our DFT code", "known_error": "In our tests on over 100 crystals, our DFT code's and VASP's mean charges of an element differed by 0.01 e in the median, and by about 0.3 e at most, in perchlorates, where our DFT code's match a calculation with all the electrons."}, "notes": ["A Bader charge is not an oxidation state: in a salt it's usually smaller, and in an alloy it also counts how the atoms share the space.", "Our own script averages the atoms' charges, and gives any maximum of the density on a bond between two like atoms of a non-metal or metalloid to those atoms.", "The values leave out spin–orbit coupling.", "The remaining notes are on the crystal's structure and ground state.", "Without spin–orbit coupling, a narrow gap in r²SCAN+rVV10 of a compound of Sb, Te, Hg or Tl can be too wide as well as too narrow."], "caution": "The crystal's structure or ground state is in some doubt; see the notes after the results.", "values": {"mean_charges_e": {"Au": -0.28, "Sb": 0.69, "Se": -0.41}, "mean_basin_volumes_Å3": {"Au": 24.6, "Sb": 26.6, "Se": 26.8}}, "structure": {"cell": {"a": 4.513, "b": 6.054, "c": 6.16, "beta": 112.04}, "sites": [["Au", "2a", 0, 0.2484, 0], ["Sb", "2a", 0.2379, 0.1441, 0.6781], ["Se", "2a", 0.8192, 0.3596, 0.3332]], "relaxed_in": "r²SCAN+rVV10", "starting_structure": "a calculated one from the Alexandria database"}, "ground_state": {"method": "r²SCAN+rVV10", "program": "our DFT code", "energy_above_hull_meV_per_atom": 47, "magnetic_order": "none"}, "notes_on_the_results": {"notes": ["The remaining notes are on the crystal's structure and ground state.", "Another structure of this formula, one built by analogy with a form of AuSbTe, in space group C2/c, lies 46 meV per atom below the crystal."]}, "run_times": {"this_property": ["Our DFT code, r²SCAN+rVV10 single point with Bader charges (6 atoms, 240 k-points): 22 s on 4 vCPUs (AMD EPYC)."]}}